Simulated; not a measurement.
{"formula": "BiInO3", "space_group": "Pnma", "property": "band gap", "method": {"name": "HSE06, without phonons or spin–orbit coupling, but for the values that name the coupling", "program": "dft", "known_error": "In our tests on 56 compounds of Tl, Pb or Bi, HSE06 without spin–orbit coupling missed the measured gap by 0.5 eV on average, and was usually too wide."}, "notes": ["HSE06's band edges were sought on its k-mesh, at points where the ground state's bands lie at or near their edges, and where its own levels pointed to a narrower gap. So a place that symmetry doesn't fix is usually taken from those bands, and is only rough.", "The change that spin–orbit coupling makes to the gap is from HSE06 made self-consistent with it.", "In our tests on 16 gaps under 4 eV, HSE06 with the coupling was 0.2 eV narrower than measured on average, and it can be 1 eV narrower in an ionic crystal.", "Coordinates of k are in the reciprocal axes of the conventional cell.", "The remaining notes are on the crystal's structure and ground state.", "A real form can lie above another if it is made at high pressure or temperature. DFT can also misrank two forms, as r²SCAN puts rutile above anatase, and hcp Co above bcc."], "values": {"band_gap_eV": 3.69, "gap_type": "indirect", "valence_top_at": "near k = (0, 0, 0.17)", "conduction_bottom_at": "near k = (0.27, 0, 0)", "least_direct_gap_eV": 3.81, "least_direct_gap_at": "near k = (0.23, 0, 0)", "band_gap_with_spin_orbit_eV": 3.38, "least_direct_gap_with_spin_orbit_eV": 3.5}, "structure": {"cell": {"a": 6.039, "b": 8.125, "c": 5.6}, "sites": [["Bi", "4c", 0.0409, 0.25, 0.4882], ["In", "4a", 0, 0, 0], ["O", "4c", 0.4548, 0.25, 0.6327], ["O", "8d", 0.1841, 0.5575, 0.67]], "relaxed_in": "r²SCAN", "starting_structure": "a calculated one from the Materials Project"}, "ground_state": {"method": "r²SCAN", "program": "dft", "energy_above_hull_meV_per_atom": 36, "band_gap_eV": 3.0, "band_gap_with_spin_orbit_eV": 2.72, "magnetic_order": "none"}, "notes_on_the_results": {"notes": ["The remaining notes are on the crystal's structure and ground state.", "Another structure of this formula, one from the Materials Project in space group Pna2_1, lies 8 meV per atom below the crystal."]}, "run_times": {"this_property": ["HSE06 single point with band energies, 2 runs (20 atoms): 56 s (18 k-points, bands at 3 k-points) and 98 s (24 k-points, bands at 5 k-points) on 16 vCPUs.", "HSE06+SOC single point with band energies (20 atoms, 18 k-points, bands at 3 k-points): 11 min on 32 vCPUs (Intel Xeon).", "Together these used 6.3 vCPU-hours."]}}